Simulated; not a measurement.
{"formula": "C9H10NO9Tb", "space_group": "P-1", "property": "relaxed structure and formation energy", "method": {"name": "r²SCAN+rVV10", "program": "our DFT code", "known_error": "On molecular and organic crystals with hydrogen in our tests, none with a Hubbard U, it put 14 formation energies 0.1 eV per atom below their measured enthalpies, and made volumes 5% too small, on average. Its competing phases and elements may have used one too. Put on one zero, their energies agreed within 0.13 meV per atom in nine of ten, but about one magnetic run in fifty ended in another state."}, "notes": ["The hull is built from a list of measured and predicted phases of these elements, in the same method. Most of those were relaxed by a learned potential and then loosely by DFT, which in a few left the potential's cell as it was.", "The formation energy leaves out zero-point energy, which matters with so much hydrogen, and in our tests those of compounds rich in N–H bonds lay 0.06 to 0.19 eV per atom below their measured enthalpies.", "An organic compound can lie far above the hull and still keep, since its bonds change only over high barriers.", "The groups are judged by their atoms' distances, and leave out bonds to metals.", "A label such as H1 counts that element's sites, in the structure's order.", "Our list of phases has no other structure of this formula, so none was compared.", "Tb is calculated as trivalent, with its 4f electrons held in the core, so their moment and levels are left out. Its PAW file is pslibrary's, regenerated with an added f projector that was set by agreement with VASP.", "Holding 4f in the core leaves false steps in formation energy from one lanthanide to the next. In our tests against measurement, and relative to La₂O₃, the sesquioxides in plain r²SCAN are bound too weakly by 0.4 eV for each Pr, 0.25 for Nd and 0.1 for Sm, and too strongly by up to 0.1 for Tb to Er and 0.2 for Tm. Gd's and Lu's, with 4f in the valence, are 0.15 and 0.2 too weak on that scale. The steps are smaller in alloys. The energy above the hull mostly cancels these steps. A frozen 4f shell overstates the lanthanides' contraction. In our r²SCAN tests against measured cells, insulators' volumes were typically 2% too large with Pr or Nd and 1 to 2% too small with Dy to Tm, against 0.5% too large with Y, La or Lu. Tb's filled 4f level can really lie above the anions' bands, and narrow the gap greatly. Tb₂O₃'s measured optical gap is 3.8 eV (quoted by Gillen et al., arXiv:1208.0503), while in our test HSE06 gave 5.1 with Tb's 4f shell frozen.", "The gap in r²SCAN+rVV10 is usually too narrow, unless a real 4f level lies inside it."], "structure": {"cell": {"a": 7.201, "b": 8.434, "c": 10.33, "alpha": 106.21, "beta": 98.79, "gamma": 94.41}, "sites": [["N", "2i", 0.1738, 0.046, 0.4157], ["H", "2i", 0.026, 0.6397, 0.6318], ["H", "2i", 0.0305, 0.7399, 0.2613], ["H", "2i", 0.1024, 0.0448, 0.3215], ["H", "2i", 0.173, 0.6371, 0.3599], ["H", "2i", 0.1625, 0.5001, 0.6095], ["H", "2i", 0.2731, 0.7379, 0.2528], ["H", "2i", 0.3395, 0.3196, 0.7248], ["H", "2i", 0.3391, 0.7897, 0.587], ["H", "2i", 0.3983, 0.3475, 0.2006], ["H", "2i", 0.4148, 0.4526, 0.1021], ["Tb", "2i", 0.2631, 0.7425, 0.9068], ["C", "2i", 0.0315, -0.0013, 0.0743], ["C", "2i", 0.0876, 0.4622, 0.0249], ["C", "2i", 0.1705, 0.7448, 0.3214], ["C", "2i", 0.213, 0.1998, 0.5129], ["C", "2i", 0.2186, 0.9007, 0.4378], ["C", "2i", 0.3048, 0.2018, 0.6451], ["C", "2i", 0.3062, 0.9039, 0.5662], ["C", "2i", 0.3477, 0.0562, 0.6707], ["C", "2i", 0.4367, 0.0586, 0.8132], ["O", "2i", 0.0556, 0.922, 0.8369], ["O", "2i", 0.0645, 0.3602, 0.0896], ["O", "2i", 0.1368, 0.6016, 0.6771], ["O", "2i", 0.165, 0.3265, 0.4804], ["O", "2i", 0.1648, 0.9179, 0.0963], ["O", "2i", 0.242, 0.5123, -0.0037], ["O", "2i", 0.4485, 0.9199, 0.8361], ["O", "2i", 0.5088, 0.5871, 0.8281], ["O", "2i", 0.4938, 0.1974, 0.8998]], "relaxed_in": "r²SCAN+rVV10", "before_relaxation": {"source": "a measured one from the Crystallography Open Database", "space_group": "P-1", "cell": {"a": 7.481, "b": 8.648, "c": 10.771, "alpha": 106.59, "beta": 102.53, "gamma": 94.39}, "sites": [["N", "2i", 0.1742, 0.052, 0.4226], ["H", "2i", 0.0493, 0.6705, 0.6428], ["H", "2i", 0.0601, 0.7562, 0.2624], ["H", "2i", 0.1208, 0.0505, 0.3429], ["H", "2i", 0.1802, 0.6639, 0.3476], ["H", "2i", 0.2071, 0.5612, 0.6409], ["H", "2i", 0.2728, 0.7642, 0.2717], ["H", "2i", 0.3107, 0.2908, 0.7262], ["H", "2i", 0.3272, 0.8097, 0.5827], ["H", "2i", 0.4508, 0.3625, 0.1987], ["H", "2i", 0.4551, 0.4489, 0.0895], ["Tb", "2i", 0.2514, 0.7436, 0.9147], ["C", "2i", 0.0415, 0.0073, 0.0745], ["C", "2i", 0.0872, 0.4649, 0.0259], ["C", "2i", 0.1792, 0.7598, 0.3196], ["C", "2i", 0.2091, 0.2001, 0.5226], ["C", "2i", 0.2174, 0.9083, 0.4399], ["C", "2i", 0.2882, 0.196, 0.6539], ["C", "2i", 0.297, 0.9063, 0.5677], ["C", "2i", 0.3317, 0.0513, 0.6742], ["C", "2i", 0.4172, 0.0519, 0.8153], ["O", "2i", 0.0329, 0.9125, 0.8404], ["O", "2i", 0.0642, 0.3596, 0.0814], ["O", "2i", 0.1126, 0.599, 0.6847], ["O", "2i", 0.1576, 0.3243, 0.495], ["O", "2i", 0.178, 0.9346, 0.0964], ["O", "2i", 0.2351, 0.5202, 0.0072], ["O", "2i", 0.4137, 0.9167, 0.8372], ["O", "2i", 0.4708, 0.5783, 0.8372], ["O", "2i", 0.4911, 0.1861, 0.9008]]}}, "values": {"formation_energy_eV_per_atom": -0.981, "energy_above_hull_meV_per_atom": 116, "band_gap_eV": 2.95, "gap_is_direct": false, "least_direct_gap_eV": 2.98, "density_g_per_cm3": 2.45, "volume_Å3_per_atom": 9.84, "magnetic_order_without_4f_moments": "none", "covalent_groups_of_non_metals_per_formula_unit": {"C7H6NO3": 1, "H2O": 2, "C2O4": 1}, "dimensions_of_bonding": 2, "is_polar": false, "nearest_neighbours_Å": {"H–O": 0.97, "N–H": 1.03, "H–C": 1.08, "C–O": 1.24, "N–C": 1.36, "C–C": 1.37, "Tb–O": 2.27}, "neighbours": {"N": "1 H at 1.03 Å and 2 C at 1.36 and 1.38 Å (C–N–C 125°)", "H1": "1 O at 0.98 Å, facing 1 O at 1.75 Å (O–H···O 168°)", "H2, H4, H6, H7 and H8": "1 C at 1.08 to 1.09 Å", "H3": "1 N at 1.03 Å, facing 1 O at 1.95 Å (N–H···O 169°)", "H5 and H10": "1 O at 0.99 Å, facing 1 O at 1.69 to 1.73 Å (O–H···O 168 to 169°)", "H9": "1 O at 0.97 Å, facing 1 O at 2.52 Å (O–H···O 112°)", "Tb": "8 O at 2.27 to 2.46 Å [TbO₈ triangular dodecahedron]", "C1, C2 and C9": "2 O at 1.24 to 1.27 Å (125 to 127° apart) and 1 C at 1.51 to 1.54 Å", "C3": "3 H at 1.09 Å and 1 C at 1.49 Å", "C4": "1 O at 1.26 Å, 1 N at 1.38 Å and 1 C at 1.42 Å", "C5": "1 N at 1.36 Å and 2 C at 1.37 and 1.49 Å", "C6 and C7": "1 H at 1.08 Å and 2 C at 1.37 to 1.42 Å (C–C–C 119 to 120°)", "C8": "3 C (1 at 1.37, 1 at 1.40 and 1 at 1.51 Å)", "O1, O2, O5, O6, O7 and O9": "1 C at 1.24 to 1.27 Å and 1 Tb at 2.27 to 2.46 Å", "O3 and O8": "2 H at 0.97 to 0.99 Å (104 to 106° apart) and 1 Tb at 2.34 to 2.39 Å", "O4": "1 C at 1.26 Å"}, "lowest_mixture_of_other_formulas": [{"formula": "NH4HCO3", "space_group": "Pccn", "share_of_atoms": 0.333, "formation_energy_eV_per_atom": -0.965, "structure_is_from": "the Materials Project"}, {"formula": "Tb(CO3)(OH)", "space_group": "P2_12_12_1", "share_of_atoms": 0.233, "formation_energy_eV_per_atom": -2.409, "structure_is_by_analogy": true}, {"formula": "C", "share_of_atoms": 0.233}, {"formula": "H2O", "space_group": "R-3", "share_of_atoms": 0.2, "formation_energy_eV_per_atom": -1.067, "structure_is_from": "the Materials Project"}], "energy_above_that_mixture_meV_per_atom": 116}, "measured": ["Measured at an unlisted temperature: a = 7.481 Å, b = 8.648 Å, c = 10.771 Å, α = 106.59°, β = 102.53° and γ = 94.39° (Feng et al., CrystEngComm, 2014; COD 7213638). The relaxed volume is 8.4% smaller. In the measured cell, the relaxed fractional coordinates put the farthest atom 0.57 Å from its measured place."], "notes_on_the_results": {"notes": ["DFT reaches this structure both by itself and after a learned potential has taken the relaxation's first steps. No distortion of lower symmetry was looked for, except any that an order of spins or orbitals brings, so the crystal may be unstable against one.", "Its volume ends 8% smaller than in the measured structure from which it began. The calculation leaves out thermal and zero-point expansion.", "The strongest bonds, judged by their lengths, form layers, and the shortest contact between those is H–O at 1.75 Å. Between atoms other than H it is O–O at 2.72 Å.", "The formation energy is relative to N₂ molecules, H₂ molecules, hcp Tb (taken without spin, though weak 5d moments would lower it by about 20 meV per atom), graphite and O₂ molecules.", "No moments survive from a start with parallel spins.", "The band gap is indirect, from the zone-boundary point k = (0.5, −0.5, 0) to a point near k = (0.33, 0.07, −0.33). The least direct gap lies at the zone-boundary point k = (0.5, 0, −0.5). Here k is in the reciprocal axes of the conventional cell."]}, "run_times": {"relaxation_and_ground_state": ["The learned potential PET-OMat, first guess at the structure, which DFT may not use (60 atoms): 39 s on 4 vCPUs (AMD EPYC).", "Our DFT code, r²SCAN+rVV10 single point, 2 runs (60 atoms, 18 k-points, spin-polarised): 18 to 20 s each on 16 vCPUs (AMD EPYC).", "Our DFT code, r²SCAN+rVV10 relaxation, 5 runs (60 atoms): from 15 s (18 k-points, 2 steps) to 48 s (18 k-points, 14 steps) on 16 vCPUs (AMD EPYC), summing to 2.5 min.", "Our DFT code, r²SCAN+rVV10 single point with band energies, 3 runs (60 atoms, 18 k-points): from 15 s (bands at 15 k-points) to 37 s (bands at 84 k-points) on 16 vCPUs (AMD EPYC), summing to 83 s.", "Together these used 75 vCPU-minutes."]}}